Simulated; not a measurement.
{"step": "CH3CH2I* → C2H5* + I*", "covered_by": "CH2CHCH2*, 3 in the cell, or 2.9 a nm²", "face": "Ir(111)", "about": "Part of a network of reactions for the thermal atomic layer deposition of Ir on itself. The slab was cut from the crystal at rev-vdW-DF2's lattice (a = 3.859 Å), and is 11.1 Å thick, with its lowest 67% of atoms held. In rev-vdW-DF2's tests of this slab with Cl, CO and an adatom, a finer k-mesh than the energies' moved an energy of adsorption by up to 0.02 eV (1.0%), a wider cell (where the site was the same) by 0.05 eV (2.3%), and more held layers by 0.06 eV (2.9%), where the percentages are of those energies' mean size.", "method": "Plane-wave PAW DFT in our DFT code. rev-vdW-DF2 made the structures and vibrations, from starts that learned potentials proposed, and r²SCAN+rVV10, optB88-vdW and RPBE are single points on those structures. optB88-vdW is close kin to rev-vdW-DF2, so their agreement shows little. RPBE has no dispersion, so it binds large fragments too weakly, to the slab and to each other. A star marks what is adsorbed. Energies are electronic, with no zero-point energy unless they say so. PET-MAD ran with D3 dispersion. The slab is Ir96, with its lowest 64 atoms held, in a cell of 1.03 nm² by 30 Å, with a dipole correction. Its k-mesh is 2×2 shifted for structures and 3×3 shifted for energies, which are extrapolated from a Gaussian smearing of 0.2 eV. Each energy had a search for lower electronic states. rev-vdW-DF2's also tested for a magnet, and the other methods have spin only where it found one. In a bond or a structure the slab's atoms are marked (s) and the layer's (l), and z is from the slab's highest atom under the layer alone. Atoms count as bonded within 1.22 times the sum of their covalent radii plus 0.1 Å, and hollows of different stacking aren't told apart. Wavenumbers are with the slab held still, so by the reduced mass the stretch of a bond to one of its atoms is too low, by up to about half where that atom is much the lighter. The layer is held still too, so the stretch of a heavy atom's bond to one of its light atoms can be several times too low. The layer's copies are spectators, and whatever the equation names is added to them. Every structure has that same count, which stay whole on the slab but are arranged anew, and its energy is taken against the layer alone, as its own search arranged it, which needn't be the lowest way. What is added can squeeze the spectators into the rest of a small cell, which can cost more than on a wide face at this coverage. Only a metal atom that is added, bare or in a complex, may bond to spectators, and not if one of its ligands is their like. Any other bond to one counts as another species, and so as another step. Whether such a layer would form, or last at a process's temperature, isn't tested here. Each reactant and product is at its lowest found, in a cell of its own with the whole layer.", "the_layer_alone_in_rev-vdW-DF2": {"copies_by_their_bonds": {"C to 1 Ir (×3)": 3}}, "search": "The learned potential PET-MAD began 18 scans and 40 guesses with the bonds half made, tried tops in 112 further arrangements of the spectators, and refined the lowest. DFT tried 3 of its lowest paths, and a lower one may exist. Moves between sites, of the spectators too, are taken to be faster than the step.", "known_errors": ["Against 15 barriers of small molecules on Ru, Rh, Ir and NiAl, derived from measurements (three are those of functionals that match molecular beams, one of them RPBE), the mean absolute error was 0.41 eV (46% of the mean size) in rev-vdW-DF2, 0.50 (55%) in r²SCAN+rVV10, 0.35 (39%) in optB88-vdW and 0.16 (18%) in RPBE. On average rev-vdW-DF2 put the 7 from the gas 0.56 eV (77%) too low, the 5 splittings on the surface 0.29 eV (31%) too low and the 3 recombinations 0.28 eV (22%) too high. In rev-vdW-DF2, 29 differences between them of over 0.2 eV (0.87 on average) were 58% off, and 86% had the right sign. So rev-vdW-DF2 missed our pass mark (0.2 eV and 25%, with differences under 50% off and 85% right in sign). RPBE met it. Trends between faces are barely tested. No measured case had a halogen, a precursor or a large ligand, or was on Mo or a silicide.", "That check is of clean faces. Among spectators only two values were checked, water's binding among O on Ru and CO's barrier to burning among O on Rh (with 0.44 of a layer, against the measured 0.5), and the mean absolute error was 0.18 eV (20% of the mean size) in rev-vdW-DF2, 0.33 (37%) in r²SCAN+rVV10, 0.18 (21%) in optB88-vdW and 0.27 (30%) in RPBE. These are too few for a pass.", "A lower arrangement may exist. A fragment that is no step's reactant has seldom had such a start.", "Of 161 random states and tops on covered faces, a search twice as long from another seed found one lower by over 0.1 eV for 29 (18%), by 1.12 eV at most, and only a higher one for 25. It found one for 1 of the 2 that had none.", "In 14 random cases with no spin in the narrower cells, VASP's r²SCAN+rVV10 gave the saddles' heights over their two ends within 0.008 eV of this program's on average (1.0% of their mean size), and 0.04 eV at worst."], "outcome": "The top is a saddle that was converged on DFT's forces, with a negative curvature along its mode. DFT relaxations from its two sides gave the structures before and after it. Those could stop at 0.05 eV/Å, so either may be a shelf and no true minimum.", "top_above_the_reactants_eV": {"covered": {"rev-vdW-DF2": 0.55, "r²SCAN+rVV10": 0.45, "optB88-vdW": 0.61, "RPBE": 0.67, "range": "0.22 eV, 39% of their mean size (0.16 eV without RPBE)"}, "clean": {"rev-vdW-DF2": 0.21, "r²SCAN+rVV10": 0.22, "optB88-vdW": 0.23, "RPBE": 0.28}}, "top_above_the_free_molecule_eV": {"covered": {"rev-vdW-DF2": -0.28, "r²SCAN+rVV10": -0.54, "optB88-vdW": -0.19, "RPBE": 1.46, "range": "2.00 eV, 324% of their mean size (0.35 eV without RPBE)", "signs": "differ, but only by RPBE's"}, "clean": {"rev-vdW-DF2": -0.96, "r²SCAN+rVV10": -1.19, "optB88-vdW": -0.9, "RPBE": 0.13}}, "top_above_the_products_eV": {"covered": {"rev-vdW-DF2": 1.79, "r²SCAN+rVV10": 1.9, "optB88-vdW": 1.75, "RPBE": 1.43, "range": "0.47 eV, 27% of their mean size (0.15 eV without RPBE)"}, "clean": {"rev-vdW-DF2": 1.49, "r²SCAN+rVV10": 1.67, "optB88-vdW": 1.49, "RPBE": 1.35}}, "reaction_energy_eV": {"covered": {"rev-vdW-DF2": -1.24, "r²SCAN+rVV10": -1.45, "optB88-vdW": -1.13, "RPBE": -0.76, "range": "0.69 eV, 60% of their mean size (0.32 eV without RPBE)", "signs": "agree"}, "clean": {"rev-vdW-DF2": -1.28, "r²SCAN+rVV10": -1.45, "optB88-vdW": -1.26, "RPBE": -1.07}}, "rise_of_the_top_from_the_clean_face_eV": {"rev-vdW-DF2": 0.68, "r²SCAN+rVV10": 0.65, "optB88-vdW": 0.71, "RPBE": 1.33, "range": "0.68 eV, 81% of their mean size (0.06 eV without RPBE)", "signs": "agree"}, "rates": {"about": "By transition-state theory, at kT/h over the highest in free energy of the top and the two sides, with no tunnelling, diffusion or count of equivalent paths. Where two fragments meet, a constant is per site, and is to be multiplied by both coverages. The adsorbate's atoms vibrate harmonically on a rigid slab, with imaginary modes and those under 50 cm⁻¹ raised to that, which understates the entropy of what is loosely bound. They leave out the layer's own vibrations and the entropy of its arrangements.", "°C": [200, 300, 400], "forward": {"rev-vdW-DF2_zero_point_change_to_the_top_eV": -0.08, "rev-vdW-DF2_prefactor_over_the_top_at_300_°C_per_s": "7.3e+12", "log10_rate_constant_per_s": {"rev-vdW-DF2": [7.9, 8.8, 9.5], "r²SCAN+rVV10": [8.8, 9.6, 10.2], "optB88-vdW": [7.1, 8.2, 9.0], "RPBE": [6.5, 7.7, 8.5], "range": [2.3, 1.9, 1.7], "range_without_RPBE": [1.7, 1.4, 1.2]}}, "backward": {"rev-vdW-DF2_zero_point_change_to_the_top_eV": -0.06, "rev-vdW-DF2_prefactor_over_the_top_at_300_°C_per_s": "1.3e+13", "log10_rate_constant_per_s": {"rev-vdW-DF2": [-5.4, -2.1, 0.2], "r²SCAN+rVV10": [-6.6, -3.1, -0.6], "optB88-vdW": [-4.9, -1.7, 0.6], "RPBE": [-1.6, 1.1, 2.9], "range": [5.0, 4.2, 3.5], "range_without_RPBE": [1.7, 1.4, 1.2]}}, "from_the_gas": {"about": "Of an ideal gas that is trapped at every collision, and then either leaves or takes this step, on 15 sites a nm². It assumes a free way to where the path begins, which may be a ready hole in the layer, so the real chance may be orders of magnitude lower.", "collisions_per_site_and_s_at_10_Pa": [6500.0, 5900.0, 5400.0], "log10_chance_per_collision_if_the_way_in_is_free": {"rev-vdW-DF2": [-0.6, -0.9, -1.2], "r²SCAN+rVV10": [0.0, 0.0, -0.1], "optB88-vdW": [-1.4, -1.6, -1.8], "RPBE": [-19.0, -16.2, -14.2], "range": [19.0, 16.2, 14.1], "range_without_RPBE": [1.4, 1.6, 1.7]}}}, "in_rev-vdW-DF2": {"apart": {"CH3CH2I*": "I to 1 Ir", "C2H5*": "C to 1 Ir", "I*": "I to 3 Ir"}, "along_the_path": {"before": {"eV_against_the_top_on_the_structures_mesh": -0.49, "parting_C5–I8_Å": 2.28, "bonded": "I to 3 Ir"}, "top": {"eV_against_the_top_on_the_structures_mesh": 0.0, "parting_C5–I8_Å": 2.92, "bonded": "I to 3 Ir"}, "after": {"eV_against_the_top_on_the_structures_mesh": -1.37, "parting_C5–I8_Å": 3.45, "bonded": "C to 1 Ir; I to 3 Ir"}}, "at_the_top": {"bonds_to_the_slab_Å": {"I8–Ir(s)": [2.67, 2.69, 2.92]}, "own_bonds_Å": {"C1–H2": 1.1, "C1–H3": 1.1, "C1–H4": 1.11, "C1–C5": 1.49, "C5–H6": 1.09, "C5–H7": 1.09}, "bader_charge_e": 0.08, "bader_charges_e": {"C1": 0.03, "H2": -0.0, "H3": 0.02, "H4": 0.01, "C5": -0.12, "H6": 0.05, "H7": 0.03, "I8": 0.07}, "work_function_eV": {"the_layer_alone": 4.14, "with_it": 4.13}, "moment_of_the_cell_μB": 0.29, "wavenumbers_cm-1": "256i 55 74 84 94 111 143 172 192 438 723 788 937 1048 1162 1336 1400 1409 1424 2854 2955 3002 3012 3109", "to_the_nearest_spectators_Å": ["H3–H(l) 2.09", "I8–H(l) 3.06", "I8–H(l) 3.07"], "structure_Å": "C1 0.00 0.00 3.86; H2 -0.79 0.42 4.49; H3 0.51 0.83 3.34; H4 0.76 -0.44 4.54; C5 -0.49 -1.04 2.91; H6 0.23 -1.44 2.19; H7 -1.26 -1.74 3.22; I8 -2.81 0.49 2.00; Ir(s) -3.05 -0.95 -0.24; Ir(s) -4.45 1.45 -0.22; Ir(s) -1.66 1.45 -0.23; H(l) 0.31 2.56 2.18; H(l) -5.60 -0.65 2.47; H(l) -3.21 3.50 2.47"}}, "notes": ["In RPBE the reactant lies above the free molecule at this structure, so barriers and rates from that state mean little there."], "doubts": ["The barrier to getting through the layer from the gas has no estimate here, and may be what limits this step.", "Some of these results are doubtful; see the notes after them."], "notes_on_the_results": {"doubts": ["The top had the program's warning on its electronic state: unconfirmed state."]}, "run_times": ["a search for a fragment's layers with the learned potential PET-MAD (152 atoms): 3,305 s on 16 vCPUs (AMD EPYC).", "anneals by molecular dynamics, and relaxations with a learned potential, and not DFT (120 atoms): 92 s on one shared H100.", "relaxations with a learned potential, and not DFT (120 atoms): 2 s on one shared H100.", "rev-vdW-DF2 relaxation of a slab in our DFT code, 5 runs (120 atoms): 86 to 184 s each on 16 vCPUs (AMD EPYC).", "rev-vdW-DF2 single point on a slab in our DFT code, with a search for lower electronic states, 3 runs (120 to 128 atoms): 51 to 1,176 s each on 16 vCPUs (AMD EPYC, Intel Xeon).", "a search for a fragment's poses with the learned potential PET-MAD (104 atoms): 431 s on 16 vCPUs (AMD EPYC).", "a search for a step's saddles with the learned potential PET-MAD, 2 runs (104 to 128 atoms): 2,295 to 3,667 s each on 16 vCPUs (AMD EPYC, Intel Xeon).", "a search for a fragment's poses among spectators with the learned potential PET-MAD (128 atoms): 602 s on 16 vCPUs (Intel Xeon).", "rev-vdW-DF2 search for a saddle and its ends in our DFT code, with the learned potential PET-MAD choosing the steps (128 atoms): 2,467 s on 16 vCPUs (Intel Xeon).", "r²SCAN+rVV10 single point on a slab in our DFT code, with a search for lower electronic states (120 atoms): 239 s on 16 vCPUs (AMD EPYC).", "optB88-vdW single point on a slab in our DFT code, with a search for lower electronic states (120 atoms): 108 s on 16 vCPUs (AMD EPYC).", "RPBE single point on a slab in our DFT code, with a search for lower electronic states (120 atoms): 60 s on 16 vCPUs (AMD EPYC).", "r²SCAN+rVV10 single point on a slab in our DFT code, with a search for lower electronic states (128 atoms): 1,508 s on 32 vCPUs (AMD EPYC).", "optB88-vdW single point on a slab in our DFT code, with a search for lower electronic states (128 atoms): 358 s on 32 vCPUs (AMD EPYC).", "RPBE single point on a slab in our DFT code, with a search for lower electronic states (128 atoms): 723 s on 32 vCPUs (Intel Xeon).", "rev-vdW-DF2 force constants of an adsorbate by finite differences in our DFT code, 2 runs (128 atoms): 736 to 1,496 s each on 16 vCPUs (AMD EPYC, Intel Xeon)."]}